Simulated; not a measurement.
{"formula": "Zn2GeSe4", "space_group": "I-4", "property": "electronic permittivity and Born charges", "method": {"name": "HSE06 perturbation theory, with the ions held, on the structure from r²SCAN", "program": "dft", "known_error": "In our tests of HSE06 on 19 crystals without moments, the electronic permittivity was typically 2% from the measured one, and at worst 35% too low."}, "notes": ["The indices and the reflectance, at normal incidence, hold well below the gap and above the vibrations, and the polarisability is by Clausius and Mossotti's relation. A single permittivity is a mean over directions, and the single index and the reflectance follow from the mean electronic permittivity. The principal indices are listed lowest first, and the birefringence is their spread.", "Tensors have x along a and y in the plane of a and b, and a Born tensor is that of the atom at its site's listed position, with a row for each direction of the field. An element's sites are numbered in the structure's order.", "The structure's stability wasn't tested in HSE06.", "The remaining notes are on the crystal's structure and ground state.", "The gap in r²SCAN is typically 20 to 30% too narrow, by our tests."], "caution": "Some of these results are doubtful; see the notes after them.", "values": {"electronic_permittivity": 6.73, "refractive_index": 2.59, "principal_refractive_indices": [2.591, 2.591, 2.602], "birefringence": 0.011, "reflectance_below_the_gap": 0.197, "electronic_polarisability_Å3_per_formula_unit": 26.2, "electronic_permittivity_tensor": [[6.71, 0, 0], [0, 6.71, 0], [0, 0, 6.77]], "born_charges_e": [{"site": "Zn1", "mean": 2.13, "tensor": [[2.39, -0.24, 0], [0.24, 2.39, 0], [0, 0, 1.61]]}, {"site": "Zn2", "mean": 2.07, "tensor": [[1.86, -0.26, 0], [0.26, 1.86, 0], [0, 0, 2.5]]}, {"site": "Ge", "mean": 2.69, "tensor": [[2.75, 0.49, 0], [-0.49, 2.75, 0], [0, 0, 2.57]]}, {"site": "Se", "mean": -1.72, "tensor": [[-1.92, -0.52, -0.36], [-0.53, -1.58, 0.32], [-0.31, 0.29, -1.67]]}]}, "structure": {"cell": {"a": 5.485, "c": 11.12}, "sites": [["Zn", "2a", 0, 0, 0], ["Zn", "2c", 0, 0.5, 0.25], ["Ge", "2b", 0, 0, 0.5], ["Se", "8g", 0.2257, 0.2586, 0.631]], "relaxed_in": "r²SCAN", "starting_structure": "a calculated one from the Alexandria database"}, "ground_state": {"method": "r²SCAN", "program": "dft", "energy_above_hull_meV_per_atom": 16, "magnetic_order": "none"}, "notes_on_the_results": {"notes": ["Those differ slightly, which adds to the error of any difference between the runs, and can by itself fail a check.", "The field's k-mesh was a little too coarse. So HSE06's response is corrected by two thirds of the change that r²SCAN shows from that mesh to a converged one, since HSE06's electronic permittivity changed by about that share in our tests. Uncorrected, the mean electronic permittivity is 6.57.", "Where the gap without exact exchange is narrow or closed, as it is here, HSE06's electronic permittivity can be far off.", "The remaining notes are on the crystal's structure and ground state.", "Another structure of this formula, one from the Materials Project in space group I-42m, lies 6 meV per atom below the crystal."]}, "run_times": {"this_property": ["HSE06 single point (7 atoms, 4×4×4 k-mesh): 21 s on 16 vCPUs (Intel Xeon).", "HSE06 DFPT permittivity and Born charges with their ground state (7 atoms, 4×4×4 k-mesh): 5.9 min on 16 vCPUs (AMD EPYC).", "r²SCAN DFPT permittivity and Born charges with their ground state (7 atoms, 4×4×4 k-mesh): 87 s on 4 vCPUs (AMD EPYC).", "r²SCAN DFPT permittivity and Born charges with their ground state (7 atoms, 128 k-points, further k-points of its own for the field's response): 25 s on 16 vCPUs (AMD EPYC).", "Together these used 1.9 vCPU-hours."]}}